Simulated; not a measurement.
{"formula": "MnAlSi", "space_group": "I4mm", "property": "point defect", "of": {"defect": "Sb on Si's site"}, "method": {"name": "HSE06 supercell at one k-point, with the atoms held where r²SCAN left them after a search in PBEsol, and corrected for its size", "program": "VASP 6.6.1, with our DFT code for the band gap and the permittivities, and pydefect 0.10.1 for the correction", "known_error": "Twenty donors' levels were 0.13 eV from measured ones on average, but the eight deeper than 0.1 eV were 0.3 off and the worst 1.2."}, "notes": ["Charges from +1 to −1 were calculated, in a supercell of 60 atoms whose images lie 9.5 Å apart. There, at one mean-value k-point, away from Γ, VASP relaxed ten defect structures with PBEsol, and then, with r²SCAN, the best at each charge that the defect held. A relaxation stops, often at its first step in the second functional, once it is predicted to gain under 4 meV more in the first or 8 meV in the second, and that gain is counted. One that runs out of steps may have up to 50 meV left. The size correction (after Kumagai and Oba) uses a static permittivity of 37 to 43 by axis.", "Only the nearest neighbours are listed, so longer bonds may be left out.", "The remaining notes are on the crystal's structure and ground state.", "In an intermetallic compound, boride, carbide or silicide of a transition metal, the gap in r²SCAN can be too wide as well as too narrow."], "caution": "Some of these results are doubtful; see the notes after them.", "values": {"host_band_gap_eV": 2.04, "stable_charges": null, "transition_levels": [{"charges": "+1/0", "above_valence_band_eV": null, "below_conduction_band_eV": null}]}, "structure": {"cell": {"a": 2.998, "c": 7.925}, "sites": [["Mn", "2a", 0, 0, 0], ["Al", "2a", 0, 0, 0.3272], ["Si", "2a", 0, 0, 0.6419]], "relaxed_in": "r²SCAN", "starting_structure": "a calculated one from the Alexandria database"}, "ground_state": {"method": "r²SCAN", "program": "our DFT code", "energy_above_hull_meV_per_atom": 30, "magnetic_order": "none"}, "notes_on_the_results": {"notes": ["VASP then ran HSE06 on two of the defect's structures and on the perfect cell, with the atoms held. Those are the states that were stable in r²SCAN or might become so, and the hybrid hasn't tested any other charge. The valence-band top is the perfect cell's highest level, moved by r²SCAN's step from its k-point to the true top, and the gap of 2.0 eV is HSE06's by our DFT code.", "As the Fermi level rises through the gap, the defect's charge seems to go from +1 to 0. (+1/0) isn't settled, and came out 1.21 eV above the valence-band top and 0.83 eV below the conduction-band bottom. No negative state was found to be stable in the gap.", "Counting from the valence-band top, the study from r²SCAN's energies, in the same gap, has (+1/0) at 1.48 eV.", "At a charge of +1, it has 5 Mn at 2.51 to 2.70 Å, 5 Al at 2.65 Å and 4 Si at 3.03 Å, where Si had 5 Mn at 2.40 to 2.84 Å, 5 Al at 2.49 to 2.58 Å and 4 Si at 3.00 Å. At a charge of 0, with one unpaired electron, it has 5 Mn at 2.51 to 2.72 Å, 5 Al at 2.63 to 2.68 Å and 4 Si at 2.98 to 3.06 Å, where Si had 5 Mn at 2.40 to 2.84 Å, 5 Al at 2.49 to 2.58 Å and 4 Si at 3.00 Å.", "At a charge of 0 the host's own atoms have taken moments in the hybrid, which the runs without spin lack. That can make it far too stable, so these levels and energies can't be trusted. At a charge of −1 the extra electrons spread widely from each of the search's usual starting structures that settled in PBEsol, whose conduction band lies too low. So four distorted starting structures were relaxed again at a k-point where that band lies 0.06 eV higher. None gave a settled structure with those electrons localised in the gap. A DX centre isn't ruled out.", "The remaining notes are on the crystal's structure and ground state.", "The crystal lies 30 meV per atom above another structure of this formula, one from our own calculations in space group P4/nmm."]}, "run_times": {"this_property": ["Our DFT code, r²SCAN single point (3 atoms, 243 k-points): 5 s on 4 vCPUs (AMD EPYC).", "Our DFT code, HSE06 single point with band energies (3 atoms, 512 k-points, bands at 5 k-points): 7.5 min on 16 vCPUs (AMD EPYC).", "Our DFT code, r²SCAN single point with band energies (3 atoms, 512 k-points, bands at 4 k-points): 5 s on 4 vCPUs (AMD EPYC).", "Our DFT code, r²SCAN DFPT Γ-point phonons, permittivity and Born charges with their ground state (3 atoms, 800 k-points, further k-points of its own for the field's response): 6 s on 16 vCPUs (AMD EPYC).", "pydefect, finite-size charge corrections, 11 runs: 2 to 3 s each on 4 vCPUs (AMD EPYC), summing to 23 s.", "Its runs, timed or not, include those on the perfect crystal, and the semilocal search for the defect's structures."]}}